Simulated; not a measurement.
{"material": "amorphous Sc₀.₆Zr₀.₄O₁.₇ on SiGe", "family": "amorphous insulators on silicon, germanium and other cubic channels", "design": {"channel": "SiGe", "host": "Sc", "guest": "Zr", "share": 0.4, "nitrogen": 0}, "what": "one periodic stack of amorphous Sc₀.₆Zr₀.₄O₁.₇ and SiGe(001), with two interfaces", "formula": "Sc26Zr17Ge44O89Si44", "method": "A stack is periodic, with two abrupt interfaces on SiGe(001), and has no native oxide, interlayer, hydrogen or fixed charge. The insulator has just enough extra anions to take the electrons of the faces' cut bonds. The channel is an unstrained, ordered cell of eight atoms, and not a random alloy. The insulator was melted and quenched between the faces by the learned potential PET-MAD, with every mass set to 25 u, under restraints that keep the channel whole, its back bonds free of anions, the anions apart and the film unpolarised. Then r²SCAN relaxed it for up to about eight steps at one k-point, with the channel's inner planes held, and lined up the two sides by the potentials at their atoms. The insulator's edges are medians over 6 cells of the glass alone, which PET-MAD quenched and r²SCAN relaxed. They are from PBE0 with 1/ε∞ of exact exchange, in one snapshot of PET-MAD's zero-point and 300 K vibrations. The channel's edges are HSE06's at r²SCAN's lattice, with the valence edge raised as spin–orbit coupling raises r²SCAN's. The code is our DFT code, but for the channel's lattice and spin–orbit shift and the glass's ε∞, which are VASP's.", "check_against_measurements": {"summary": "This method failed its check, against internal photoemission from one group on 12 channels and photoemission from seven groups on silicon. Between channels, a change in the insulator's conduction edge over the channel's valence edge was 0.68 eV off (root mean square), where 0.5 was allowed and predicting no change gives 0.70. A change of insulator was 0.69 eV off for electrons, against 0.64, and 0.87 for holes, against 0.92. Without silica, both were about twice as far off as predicting no change. Against internal photoemission, the conduction edges of insulators other than silica lay 0.5 eV too low on silicon, on average, and 0.5 eV too high on germanium. Barriers for holes were 0.7 eV too high on average, and Al₂O₃'s and HfO₂'s on silicon 0.9 to 2.3 eV too high. Nine of the alloy channels weren't compared, SiGe among them. The channel's gap, which the barrier for electrons subtracts, is unchecked, as are the density, the permittivity and the bonds.", "properties": {}}, "caveats": ["The potential feels no long-range field, and it sets where the ions near the interface end up, and so the interface's dipole. Melting eight pairs again in r²SCAN moved their mean barriers by up to 0.7 eV, and the standard errors leave that out.", "A stack has a gap if r²SCAN gives it over 0.3 eV at its one k-point. The others are averaged in, and the mean is unsound if they are the majority.", "By our own rule, a cell is partly crystallised if its cations' strongest Bragg peak is over half a perfect crystal's. Glassy ones have 0.15 to 0.4 of it, and some lie between.", "The hybrid's gaps of these glasses can miss those of real films by about 2 eV either way. Silica's is 9.9 eV against a measured 8.9 (Afanas'ev and Stesmans, 2000)."], "this_stack": {"electron_barrier_ev": 1.828, "hole_barrier_ev": 2.927, "r2scan_gap_at_one_k_point_ev": 1.159}, "mean_of_all_stacks": {"electron_barrier_ev": 1.908, "hole_barrier_ev": 2.847, "percent_with_a_gap": 100.0}, "partly_crystallised": false, "strongest_bragg_peak_of_the_cations": 0.271, "mean_atom_of_the_channel_faces": {"bonds_to_insulator_anions": 2.0, "bonds_to_insulator_cations": 0.0, "bonds_along_the_face": 0.0, "share_with_under_four_bonds": 0.0}, "largest_force_left_ev_angstrom": 0.316, "quench_ps": 13.8, "structure_from_learned_potential": {"lattice_angstrom": [[11.106, 0.0, 0.0], [0.0, 11.106, 0.0], [0.0, 0.0, 30.359]], "sites_fractional": [["Si", 0.0088, 0.9762, 0.4599], ["Ge", 0.2762, 0.2766, 0.462], ["Si", 0.0041, 0.475, 0.4638], ["Ge", 0.2788, 0.7724, 0.4471], ["Si", 0.498, 0.9886, 0.4602], ["Ge", 0.7763, 0.2715, 0.4611], ["Si", 0.4974, 0.4771, 0.4601], ["Ge", 0.7878, 0.7822, 0.454], ["Si", 0.1305, 0.376, 0.4131], ["Ge", 0.3885, 0.1285, 0.4154], ["Si", 0.1277, 0.8799, 0.4068], ["Ge", 0.3993, 0.6197, 0.4114], ["Si", 0.6303, 0.375, 0.4129], ["Ge", 0.8965, 0.1252, 0.417], ["Si", 0.6319, 0.8839, 0.4118], ["Ge", 0.8981, 0.6229, 0.416], ["Si", 0.0083, 0.2518, 0.3673], ["Ge", 0.2547, 0.011, 0.3662], ["Si", 0.0071, 0.7483, 0.3654], ["Ge", 0.2518, 0.506, 0.3673], ["Si", 0.5082, 0.2513, 0.367], ["Ge", 0.7556, 0.0118, 0.3677], ["Si", 0.512, 0.7547, 0.366], ["Ge", 0.7544, 0.5068, 0.3686], ["Si", 0.1223, 0.125, 0.3201], ["Ge", 0.3778, 0.375, 0.3201], ["Si", 0.1223, 0.625, 0.3201], ["Ge", 0.3778, 0.875, 0.3201], ["Si", 0.6223, 0.125, 0.3201], ["Ge", 0.8778, 0.375, 0.3201], ["Si", 0.6223, 0.625, 0.3201], ["Ge", 0.8778, 0.875, 0.3201], ["Si", 0.0027, 0.0, 0.2744], ["Ge", 0.2472, 0.25, 0.2744], ["Si", 0.0027, 0.5, 0.2744], ["Ge", 0.2472, 0.75, 0.2744], ["Si", 0.5027, 0.0, 0.2744], ["Ge", 0.7472, 0.25, 0.2744], ["Si", 0.5027, 0.5, 0.2744], ["Ge", 0.7472, 0.75, 0.2744], ["Si", 0.1223, 0.375, 0.2286], ["Ge", 0.3778, 0.125, 0.2286], ["Si", 0.1223, 0.875, 0.2286], ["Ge", 0.3778, 0.625, 0.2286], ["Si", 0.6223, 0.375, 0.2286], ["Ge", 0.8778, 0.125, 0.2286], ["Si", 0.6223, 0.875, 0.2286], ["Ge", 0.8778, 0.625, 0.2286], ["Si", 0.0027, 0.25, 0.1829], ["Ge", 0.2472, 0.0, 0.1829], ["Si", 0.0027, 0.75, 0.1829], ["Ge", 0.2472, 0.5, 0.1829], ["Si", 0.5027, 0.25, 0.1829], ["Ge", 0.7472, 0.0, 0.1829], ["Si", 0.5027, 0.75, 0.1829], ["Ge", 0.7472, 0.5, 0.1829], ["Si", 0.1223, 0.125, 0.1372], ["Ge", 0.3778, 0.375, 0.1372], ["Si", 0.1223, 0.625, 0.1372], ["Ge", 0.3778, 0.875, 0.1372], ["Si", 0.6223, 0.125, 0.1372], ["Ge", 0.8778, 0.375, 0.1372], ["Si", 0.6223, 0.625, 0.1372], ["Ge", 0.8778, 0.875, 0.1372], ["Si", 0.0039, 0.0019, 0.0924], ["Ge", 0.246, 0.2517, 0.0872], ["Si", 0.0026, 0.5061, 0.09], ["Ge", 0.2438, 0.7503, 0.0899], ["Si", 0.5015, 0.0031, 0.0892], ["Ge", 0.7428, 0.2499, 0.0921], ["Si", 0.496, 0.51, 0.0927], ["Ge", 0.7428, 0.748, 0.0888], ["Si", 0.1239, 0.3923, 0.0412], ["Ge", 0.3882, 0.134, 0.0404], ["Si", 0.1195, 0.8803, 0.0449], ["Ge", 0.3821, 0.6361, 0.0434], ["Si", 0.6101, 0.3796, 0.0506], ["Ge", 0.8798, 0.1261, 0.0485], ["Si", 0.6073, 0.8665, 0.0423], ["Ge", 0.8811, 0.6297, 0.0418], ["Si", 0.9687, 0.2863, 0.0057], ["Ge", 0.2631, 0.9916, 0.9988], ["Si", 0.9806, 0.7816, 0.997], ["Ge", 0.2768, 0.5026, 0.9925], ["Si", 0.4891, 0.2895, 0.996], ["Ge", 0.7611, 0.9765, 0.0051], ["Si", 0.4648, 0.775, 0.9892], ["Ge", 0.7497, 0.4814, 0.0042], ["O", 0.0716, 0.4793, 0.7959], ["O", 0.0082, 0.2311, 0.8464], ["Sc", 0.9036, 0.8712, 0.9011], ["O", 0.5062, 0.9229, 0.8691], ["Sc", 0.1629, 0.0912, 0.5534], ["Sc", 0.9384, 0.3507, 0.6571], ["O", 0.3662, 0.5057, 0.8265], ["O", 0.2312, 0.1267, 0.8618], ["O", 0.8498, 0.9622, 0.6504], ["O", 0.0053, 0.4551, 0.7064], ["Sc", 0.4102, 0.6417, 0.6097], ["Sc", 0.5943, 0.9901, 0.7491], ["O", 0.2158, 0.222, 0.6096], ["Sc", 0.5495, 0.5086, 0.8093], ["Zr", 0.0311, 0.415, 0.858], ["O", 0.5137, 0.8085, 0.6397], ["Sc", 0.5551, 0.7377, 0.705], ["Zr", 0.395, 0.0406, 0.8445], ["O", 0.7599, 0.1398, 0.7723], ["Sc", 0.3875, 0.2112, 0.7516], ["O", 0.5581, 0.5388, 0.599], ["Zr", 0.6806, 0.2894, 0.7415], ["Zr", 0.1684, 0.3559, 0.5728], ["O", 0.441, 0.8771, 0.7291], ["Zr", 0.6468, 0.8296, 0.8488], ["Zr", 0.2691, 0.9049, 0.7393], ["O", 0.8128, 0.281, 0.6081], ["O", 0.547, 0.0417, 0.6153], ["O", 0.036, 0.2295, 0.7552], ["Sc", 0.351, 0.839, 0.5381], ["Sc", 0.8857, 0.3492, 0.5528], ["O", 0.451, 0.4283, 0.8967], ["O", 0.7393, 0.2486, 0.5177], ["O", 0.9631, 0.947, 0.7329], ["O", 0.5086, 0.3552, 0.7667], ["O", 0.2147, 0.9027, 0.672], ["O", 0.3555, 0.31, 0.6953], ["Zr", 0.8551, 0.5581, 0.726], ["Sc", 0.3893, 0.9377, 0.6296], ["O", 0.2655, 0.5862, 0.942], ["O", 0.7409, 0.7479, 0.5986], ["O", 0.7783, 0.7384, 0.8898], ["Sc", 0.9155, 0.1289, 0.7264], ["O", 0.262, 0.7588, 0.5941], ["Sc", 0.8538, 0.1086, 0.8393], ["O", 0.9969, 0.0191, 0.8093], ["O", 0.5641, 0.2744, 0.5983], ["O", 0.5505, 0.0476, 0.5043], ["O", 0.0027, 0.2332, 0.9576], ["O", 0.7328, 0.6794, 0.7019], ["O", 0.1748, 0.7666, 0.7708], ["O", 0.5215, 0.6024, 0.7531], ["O", 0.0335, 0.7502, 0.949], ["O", 0.2668, 0.5096, 0.5801], ["O", 0.5701, 0.5347, 0.4997], ["Zr", 0.4838, 0.2114, 0.6546], ["Zr", 0.2259, 0.6095, 0.8079], ["Sc", 0.1573, 0.6333, 0.5502], ["O", 0.8178, 0.4977, 0.6572], ["O", 0.5801, 0.2553, 0.9568], ["O", 0.4866, 0.7366, 0.5552], ["Zr", 0.6834, 0.9121, 0.6239], ["O", 0.0222, 0.7094, 0.5797], ["Sc", 0.1333, 0.3876, 0.7467], ["O", 0.8415, 0.3499, 0.9887], ["O", 0.3169, 0.9899, 0.5691], ["O", 0.3567, 0.0874, 0.6617], ["O", 0.2649, 0.5181, 0.7453], ["O", 0.3751, 0.3746, 0.9824], ["O", 0.096, 0.0162, 0.499], ["Sc", 0.3262, 0.3391, 0.8607], ["O", 0.8721, 0.8728, 0.9804], ["O", 0.454, 0.2069, 0.8635], ["Zr", 0.7339, 0.5621, 0.8918], ["O", 0.2313, 0.7354, 0.502], ["O", 0.198, 0.052, 0.9505], ["O", 0.2597, 0.2799, 0.7925], ["O", 0.3903, 0.8865, 0.4718], ["O", 0.7482, 0.2096, 0.8814], ["Sc", 0.6291, 0.1357, 0.5563], ["O", 0.9128, 0.7147, 0.7574], ["Zr", 0.8524, 0.832, 0.7035], ["O", 0.5038, 0.705, 0.9456], ["Zr", 0.1049, 0.1562, 0.9089], ["O", 0.9005, 0.8862, 0.4733], ["O", 0.1282, 0.5706, 0.8639], ["O", 0.749, 0.4532, 0.7608], ["Zr", 0.4253, 0.4803, 0.7169], ["O", 0.2257, 0.2513, 0.5174], ["O", 0.7596, 0.0305, 0.5768], ["Sc", 0.1738, 0.0964, 0.662], ["O", 0.0155, 0.4304, 0.5989], ["O", 0.7811, 0.5102, 0.569], ["O", 0.5604, 0.1559, 0.7115], ["O", 0.8119, 0.2662, 0.6989], ["O", 0.3878, 0.3895, 0.4747], ["O", 0.0769, 0.0004, 0.6055], ["Sc", 0.0968, 0.825, 0.6254], ["O", 0.2225, 0.088, 0.7329], ["Sc", 0.4179, 0.609, 0.8968], ["Zr", 0.6736, 0.4155, 0.6219], ["O", 0.6918, 0.5153, 0.9518], ["O", 0.5824, 0.379, 0.6797], ["O", 0.7213, 0.0366, 0.9542], ["O", 0.3002, 0.7172, 0.8608], ["O", 0.4723, 0.0794, 0.7868], ["O", 0.7893, 0.9447, 0.8539], ["O", 0.0753, 0.5029, 0.5097], ["O", 0.6725, 0.9037, 0.6955], ["O", 0.894, 0.4846, 0.8873], ["Sc", 0.1554, 0.7081, 0.9014], ["O", 0.0051, 0.1727, 0.6647], ["O", 0.6469, 0.8512, 0.7848], ["O", 0.8932, 0.3845, 0.4797], ["O", 0.665, 0.4296, 0.8521], ["O", 0.032, 0.8084, 0.8606], ["O", 0.2586, 0.9745, 0.8028], ["Sc", 0.0111, 0.839, 0.7946], ["O", 0.9611, 0.7369, 0.6621], ["O", 0.7305, 0.7344, 0.5038], ["O", 0.579, 0.6482, 0.8554], ["O", 0.3605, 0.8741, 0.9771], ["O", 0.01, 0.2129, 0.5595], ["O", 0.1671, 0.3383, 0.8954], ["Sc", 0.8822, 0.6333, 0.6117], ["Zr", 0.6451, 0.6401, 0.5482], ["Sc", 0.5846, 0.3013, 0.8923], ["O", 0.9447, 0.0607, 0.9041], ["Sc", 0.815, 0.1755, 0.938], ["O", 0.4279, 0.6132, 0.6738], ["Zr", 0.1379, 0.1273, 0.7995], ["Sc", 0.9125, 0.0971, 0.6083]]}, "structure_after_r2scan": {"lattice_angstrom": [[11.106, 0.0, 0.0], [0.0, 11.106, 0.0], [0.0, 0.0, 30.359]], "sites_fractional": [["Si", 0.9978, 0.968, 0.4587], ["Ge", 0.2647, 0.2708, 0.4614], ["Si", 0.9907, 0.4646, 0.4629], ["Ge", 0.2669, 0.7661, 0.4461], ["Si", 0.4839, 0.9803, 0.4602], ["Ge", 0.7625, 0.2643, 0.4599], ["Si", 0.4849, 0.4689, 0.4581], ["Ge", 0.777, 0.776, 0.4548], ["Si", 0.1218, 0.37, 0.4128], ["Ge", 0.3795, 0.1242, 0.4158], ["Si", 0.1197, 0.8745, 0.4061], ["Ge", 0.3908, 0.6173, 0.4114], ["Si", 0.6211, 0.3691, 0.4119], ["Ge", 0.8877, 0.1211, 0.4173], ["Si", 0.6244, 0.8788, 0.4128], ["Ge", 0.889, 0.6192, 0.4169], ["Si", 0.0019, 0.2466, 0.3668], ["Ge", 0.2495, 0.0056, 0.3658], ["Si", 0.0008, 0.7427, 0.365], ["Ge", 0.2466, 0.5008, 0.3669], ["Si", 0.5016, 0.2457, 0.3663], ["Ge", 0.7498, 0.0059, 0.3677], ["Si", 0.5071, 0.751, 0.3659], ["Ge", 0.7494, 0.5014, 0.3683], ["Si", 0.1223, 0.125, 0.3201], ["Ge", 0.3778, 0.375, 0.3201], ["Si", 0.1223, 0.625, 0.3201], ["Ge", 0.3778, 0.875, 0.3201], ["Si", 0.6223, 0.125, 0.3201], ["Ge", 0.8778, 0.375, 0.3201], ["Si", 0.6223, 0.625, 0.3201], ["Ge", 0.8778, 0.875, 0.3201], ["Si", 0.0027, 0.0, 0.2744], ["Ge", 0.2472, 0.25, 0.2744], ["Si", 0.0027, 0.5, 0.2744], ["Ge", 0.2472, 0.75, 0.2744], ["Si", 0.5027, 0.0, 0.2744], ["Ge", 0.7472, 0.25, 0.2744], ["Si", 0.5027, 0.5, 0.2744], ["Ge", 0.7472, 0.75, 0.2744], ["Si", 0.1223, 0.375, 0.2286], ["Ge", 0.3778, 0.125, 0.2286], ["Si", 0.1223, 0.875, 0.2286], ["Ge", 0.3778, 0.625, 0.2286], ["Si", 0.6223, 0.375, 0.2286], ["Ge", 0.8778, 0.125, 0.2286], ["Si", 0.6223, 0.875, 0.2286], ["Ge", 0.8778, 0.625, 0.2286], ["Si", 0.0027, 0.25, 0.1829], ["Ge", 0.2472, 0.0, 0.1829], ["Si", 0.0027, 0.75, 0.1829], ["Ge", 0.2472, 0.5, 0.1829], ["Si", 0.5027, 0.25, 0.1829], ["Ge", 0.7472, 0.0, 0.1829], ["Si", 0.5027, 0.75, 0.1829], ["Ge", 0.7472, 0.5, 0.1829], ["Si", 0.1223, 0.125, 0.1372], ["Ge", 0.3778, 0.375, 0.1372], ["Si", 0.1223, 0.625, 0.1372], ["Ge", 0.3778, 0.875, 0.1372], ["Si", 0.6223, 0.125, 0.1372], ["Ge", 0.8778, 0.375, 0.1372], ["Si", 0.6223, 0.625, 0.1372], ["Ge", 0.8778, 0.875, 0.1372], ["Si", 0.0036, 0.0006, 0.0924], ["Ge", 0.2473, 0.2499, 0.0879], ["Si", 0.004, 0.5028, 0.0898], ["Ge", 0.2452, 0.7486, 0.0909], ["Si", 0.5025, 0.0014, 0.0898], ["Ge", 0.7446, 0.2484, 0.0923], ["Si", 0.4986, 0.5074, 0.0929], ["Ge", 0.745, 0.7457, 0.0894], ["Si", 0.123, 0.3838, 0.0408], ["Ge", 0.3878, 0.1312, 0.0412], ["Si", 0.12, 0.8763, 0.0457], ["Ge", 0.3818, 0.6319, 0.0444], ["Si", 0.6129, 0.3771, 0.0503], ["Ge", 0.8782, 0.1231, 0.0475], ["Si", 0.6089, 0.8629, 0.0433], ["Ge", 0.8821, 0.6263, 0.0416], ["Si", 0.9696, 0.2766, 0.0035], ["Ge", 0.263, 0.9868, 0.0014], ["Si", 0.9827, 0.778, 0.9979], ["Ge", 0.2765, 0.4955, 0.9952], ["Si", 0.4899, 0.2855, 0.9973], ["Ge", 0.76, 0.9712, 0.0056], ["Si", 0.4657, 0.771, 0.9916], ["Ge", 0.7534, 0.4767, 0.0042], ["O", 0.0634, 0.4844, 0.7961], ["O", 0.0038, 0.2163, 0.8468], ["Sc", 0.9068, 0.8512, 0.9014], ["O", 0.5077, 0.9236, 0.8697], ["Sc", 0.1452, 0.0818, 0.5524], ["Sc", 0.9182, 0.34, 0.656], ["O", 0.3754, 0.5166, 0.8238], ["O", 0.2182, 0.0731, 0.8594], ["O", 0.8274, 0.9473, 0.6481], ["O", 0.9897, 0.4474, 0.7047], ["Sc", 0.3872, 0.6269, 0.6066], ["Sc", 0.5588, 0.9667, 0.7467], ["O", 0.1975, 0.2125, 0.6092], ["Sc", 0.5567, 0.5093, 0.8059], ["Zr", 0.032, 0.3984, 0.8556], ["O", 0.4881, 0.7939, 0.6357], ["Sc", 0.5319, 0.7232, 0.6996], ["Zr", 0.4001, 0.0467, 0.8452], ["O", 0.7804, 0.1542, 0.7791], ["Sc", 0.3937, 0.2086, 0.7605], ["O", 0.5375, 0.5268, 0.5972], ["Zr", 0.6783, 0.2721, 0.7464], ["Zr", 0.149, 0.3458, 0.5713], ["O", 0.4161, 0.8622, 0.7254], ["Zr", 0.6442, 0.8251, 0.8485], ["Zr", 0.2387, 0.8981, 0.7351], ["O", 0.7918, 0.2681, 0.6071], ["O", 0.5224, 0.0335, 0.6196], ["O", 0.0304, 0.2383, 0.7577], ["Sc", 0.3313, 0.831, 0.5378], ["Sc", 0.8661, 0.3389, 0.5518], ["O", 0.4503, 0.4363, 0.8983], ["O", 0.7216, 0.2385, 0.5163], ["O", 0.8924, 0.9397, 0.7414], ["O", 0.5056, 0.3505, 0.7694], ["O", 0.1972, 0.8831, 0.6677], ["O", 0.3393, 0.2949, 0.7033], ["Zr", 0.8363, 0.5478, 0.7239], ["Sc", 0.3674, 0.9282, 0.6322], ["O", 0.2612, 0.5798, 0.9452], ["O", 0.7189, 0.7354, 0.5984], ["O", 0.7673, 0.737, 0.8953], ["Sc", 0.9187, 0.1209, 0.7281], ["O", 0.2391, 0.7439, 0.5906], ["Sc", 0.8548, 0.0953, 0.8388], ["O", 0.0064, 0.006, 0.8093], ["O", 0.5406, 0.2611, 0.5996], ["O", 0.5285, 0.0365, 0.5063], ["O", 0.9968, 0.2176, 0.9558], ["O", 0.7114, 0.668, 0.6998], ["O", 0.1615, 0.7733, 0.774], ["O", 0.5123, 0.5941, 0.7491], ["O", 0.0335, 0.7456, 0.9492], ["O", 0.2469, 0.4982, 0.5789], ["O", 0.5604, 0.5207, 0.4984], ["Zr", 0.4639, 0.1968, 0.6582], ["Zr", 0.2214, 0.6063, 0.8063], ["Sc", 0.1396, 0.6232, 0.5477], ["O", 0.7961, 0.4845, 0.6564], ["O", 0.5776, 0.2507, 0.957], ["O", 0.4647, 0.7214, 0.5518], ["Zr", 0.6601, 0.901, 0.6219], ["O", 0.0012, 0.693, 0.5778], ["Sc", 0.121, 0.3909, 0.745], ["O", 0.8469, 0.3492, 0.9883], ["O", 0.2952, 0.9788, 0.5722], ["O", 0.3312, 0.0742, 0.6702], ["O", 0.2564, 0.5175, 0.7459], ["O", 0.376, 0.3702, 0.984], ["O", 0.0862, 0.0033, 0.4984], ["Sc", 0.3192, 0.3626, 0.8623], ["O", 0.8743, 0.8693, 0.9822], ["O", 0.435, 0.2137, 0.867], ["Zr", 0.7395, 0.5567, 0.8915], ["O", 0.215, 0.7271, 0.5004], ["O", 0.1987, 0.0473, 0.9532], ["O", 0.2538, 0.2778, 0.7975], ["O", 0.3749, 0.88, 0.4717], ["O", 0.7413, 0.1938, 0.8809], ["Sc", 0.6073, 0.1317, 0.5558], ["O", 0.8928, 0.7001, 0.7551], ["Zr", 0.8239, 0.8208, 0.7015], ["O", 0.5026, 0.7029, 0.9472], ["Zr", 0.1056, 0.1347, 0.9074], ["O", 0.8882, 0.8817, 0.4742], ["O", 0.1677, 0.5206, 0.8653], ["O", 0.7319, 0.4473, 0.7619], ["Zr", 0.4165, 0.4679, 0.7162], ["O", 0.2122, 0.2407, 0.5167], ["O", 0.7332, 0.0223, 0.5765], ["Sc", 0.1466, 0.0809, 0.6587], ["O", 0.9947, 0.4169, 0.5982], ["O", 0.7611, 0.4976, 0.5685], ["O", 0.5508, 0.1454, 0.7138], ["O", 0.8, 0.2552, 0.7008], ["O", 0.374, 0.3849, 0.4748], ["O", 0.054, 0.9895, 0.6044], ["Sc", 0.075, 0.8103, 0.6224], ["O", 0.1246, 0.0469, 0.7272], ["Sc", 0.4195, 0.6152, 0.8964], ["Zr", 0.6497, 0.4025, 0.6204], ["O", 0.6977, 0.5056, 0.9506], ["O", 0.5577, 0.3683, 0.678], ["O", 0.7148, 0.0235, 0.954], ["O", 0.2856, 0.7131, 0.8636], ["O", 0.5084, 0.091, 0.794], ["O", 0.8117, 0.9112, 0.843], ["O", 0.061, 0.4868, 0.5096], ["O", 0.6445, 0.8886, 0.6924], ["O", 0.9072, 0.491, 0.8851], ["Sc", 0.1457, 0.6738, 0.9018], ["O", 0.9823, 0.163, 0.6623], ["O", 0.6257, 0.8412, 0.7846], ["O", 0.8776, 0.3768, 0.4791], ["O", 0.6634, 0.4262, 0.8536], ["O", 0.0198, 0.7671, 0.8595], ["O", 0.2955, 0.0246, 0.7829], ["Sc", 0.9656, 0.8319, 0.798], ["O", 0.9421, 0.7271, 0.6606], ["O", 0.7195, 0.7256, 0.5046], ["O", 0.5821, 0.6472, 0.8542], ["O", 0.3631, 0.8714, 0.9809], ["O", 0.991, 0.2011, 0.5585], ["O", 0.1664, 0.308, 0.8946], ["Sc", 0.8608, 0.6213, 0.6106], ["Zr", 0.6262, 0.6288, 0.5464], ["Sc", 0.5794, 0.2998, 0.893], ["O", 0.9384, 0.0408, 0.9034], ["Sc", 0.8125, 0.1585, 0.937], ["O", 0.4061, 0.5955, 0.6711], ["Zr", 0.1337, 0.1236, 0.7965], ["Sc", 0.8892, 0.0864, 0.6066]]}, "definitions": "The barrier for holes is the channel's valence edge less the insulator's, and that for electrons is the insulator's conduction edge less the channel's. By our own rule, the glass's valence edge passes over one filled level for every 20 anions, which in oxides usually puts it 0.2 to 0.7 eV under the highest, and with nitrogen can put it further. Its conduction edge passes over up to as many empty levels that are spread over fewer than ten atoms.", "run_times": ["r²SCAN and HSE06 on the channel's crystal in our DFT code (8 atoms): 40 s on 16 vCPUs (AMD EPYC).", "melt, quench and vibrations of the glass with PET-MAD, 6 runs (108 atoms): 1,836 to 2,384 s each on 4 vCPUs (AMD EPYC).", "r²SCAN relaxation of the glass in our DFT code, 6 runs (108 atoms): 117 to 609 s each on 16 vCPUs (AMD EPYC, Intel Xeon).", "levels of the glass in our DFT code, once with HSE06 and twice with dielectric-dependent PBE0, 6 runs (108 atoms): 247 to 283 s each on 16 vCPUs (AMD EPYC).", "melt and quench of the insulator on the channel with PET-MAD, 10 runs (220 atoms): 506 to 2,006 s each on 16 vCPUs (AMD EPYC, Intel Xeon).", "r²SCAN relaxation of the stack in our DFT code, 10 runs (220 atoms): 151 to 475 s each on 16 vCPUs (AMD EPYC, Intel Xeon)."]}